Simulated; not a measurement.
{"formula": "La3MgPt8", "space_group": "R3m", "property": "electric field gradients and quadrupole couplings", "method": {"name": "r²SCAN", "program": "dft", "known_error": "These runs use's own PAW data, which differ from the ground state's."}, "notes": ["The gradients are for atoms at rest. Vzz is the tensor's principal value of largest size. A coupling is the size of eQVzz/h, for the isotope's tabulated quadrupole moment Q (Stone, IAEA, INDC(NDS)-0833, 2021). A site's number counts its element's sites in the structure's order.", "Spin–orbit coupling is left out, which can move the gradients at and beside Pt. In our tests it moved some heavy elements' by next to nothing, and Bi's in Bi₂Se₃ by over half.", "At La1, La2, La3 and Mg, a coarser mesh of k-points may change the gradient by up to a quarter, or by 0.04 × 10²¹ V/m² where it is small."], "values": {"sites": {"La1": {"Vzz_1e21_V_per_m2": 5.21, "asymmetry": 0.0, "isotope": "139La", "quadrupole_coupling_size_MHz": 26.0, "highest_NQR_line_MHz": 5.56}, "La2": {"Vzz_1e21_V_per_m2": 0.93, "asymmetry": 0.0, "isotope": "139La", "quadrupole_coupling_size_MHz": 4.65, "highest_NQR_line_MHz": 0.997}, "La3": {"Vzz_1e21_V_per_m2": -1.13, "asymmetry": 0.0, "isotope": "139La", "quadrupole_coupling_size_MHz": 5.62, "highest_NQR_line_MHz": 1.2}, "Mg": {"Vzz_1e21_V_per_m2": -0.57, "asymmetry": 0.0, "isotope": "25Mg", "quadrupole_coupling_size_MHz": 2.75, "highest_NQR_line_MHz": 0.825}, "Pt1": {"Vzz_1e21_V_per_m2": -21.0, "asymmetry": 0.0, "Vzz_axis": "along c"}, "Pt2": {"Vzz_1e21_V_per_m2": -30.7, "asymmetry": 0.0, "Vzz_axis": "along c"}, "Pt3": {"Vzz_1e21_V_per_m2": -25.7, "asymmetry": 0.44, "Vzz_axis": "at 35° to its shortest bond (to Pt)"}, "Pt4": {"Vzz_1e21_V_per_m2": -26.6, "asymmetry": 0.23, "Vzz_axis": "at 35° to its shortest bond (to Pt)"}}}, "structure": {"cell": {"a": 5.478, "c": 26.811}, "sites": [["La", "3a", 0, 0, 0], ["La", "3a", 0, 0, 0.1279], ["La", "3a", 0, 0, 0.5119], ["Mg", "3a", 0, 0, 0.6368], ["Pt", "3a", 0, 0, 0.3162], ["Pt", "3a", 0, 0, 0.8168], ["Pt", "9b", 0.1675, 0.8325, 0.3991], ["Pt", "9b", 0.1673, 0.8327, 0.901]], "relaxed_in": "r²SCAN", "starting_structure": "a calculated one from the Alexandria database"}, "ground_state": {"method": "r²SCAN", "program": "dft", "energy_above_hull_meV_per_atom": 28, "magnetic_order": "none"}, "notes_on_the_results": {"notes": ["By Löwdin's projections in the DFT code, Pt2's d orbitals hold 8.98 electrons, and dxy + dx²−y² − (dxz + dyz)/2 − dz² is +0.09, with z along the axis of Vzz; Pt3's d orbitals hold 9.00 electrons, and dxy + dx²−y² − (dxz + dyz)/2 − dz² is +0.11, with z along the axis of Vzz; Pt4's d orbitals hold 8.98 electrons, and dxy + dx²−y² − (dxz + dyz)/2 − dz² is +0.11, with z along the axis of Vzz. These counts move charge from anions to cations, so they compare only between sites with like neighbours, and to about 0.03 electron. A positive imbalance makes Vzz more positive, but uneven p orbitals, which aren't counted, often outweigh it.", "The gradient at Pt1, Pt2, Pt3 and Pt4 is what is left of large parts that cancel.", "We haven't compared a gradient at Pt1, Pt2, Pt3 and Pt4 with measurement, so the known error doesn't cover it."]}, "run_times": {"this_property": ["r²SCAN single point with electric field gradients (12 atoms, 864 k-points): 1.7 min on 4 vCPUs (Intel Xeon).", "r²SCAN single point with electric field gradients on a coarser k-mesh as a check (12 atoms, 500 k-points): 68 s on 4 vCPUs (Intel Xeon).", "r²SCAN single point (12 atoms, 500 k-points): 80 s on 4 vCPUs (AMD EPYC).", "Together these used 17 vCPU-minutes."]}}